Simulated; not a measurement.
{"formula": "Mg2NiRh", "space_group": "P4/mmm", "property": "plasma frequency and Fermi velocity", "method": {"name": "r²SCAN", "program": "The DFT code and BoltzTraP2 26.3.1", "known_error": "In our tests on 28 metals, its plasma frequencies missed the measured ones by 13% in the median and were mostly too high, most of all in the magnets Fe and FeSn, at 1.7 and 2.6 times the measured."}, "notes": ["BoltzTraP2 interpolated the bands from 324 irreducible k-points. The sums over the Fermi surface are at 300 K, without spin–orbit coupling. The plasma frequency is Drude's, unscreened. All electrons are taken to have one mean free path λ, which isn't calculated. Correlations that make electrons heavier are left out."], "caution": "The crystal's structure or ground state is in some doubt; see the notes after the results.", "structure": {"cell": {"a": 3.077, "c": 6.018}, "sites": [["Mg", "2g", 0, 0, 0.2489], ["Ni", "1c", 0.5, 0.5, 0], ["Rh", "1d", 0.5, 0.5, 0.5]], "relaxed_in": "r²SCAN", "starting_structure": "a calculated one from the Alexandria database"}, "values": {"plasma_frequency_eV": 5.21, "rms_fermi_velocity_1e5_m_per_s": 6.37, "resistivity_times_mean_free_path_1e-16_ohm_m2": 13.0, "lowest_plasma_frequency_eV": 4.82, "highest_plasma_frequency_eV": 5.4, "resistivity_times_mean_free_path_along_best_axis_1e-16_ohm_m2": 11.8, "resistivity_times_mean_free_path_along_worst_axis_1e-16_ohm_m2": 16.0}, "ground_state": {"method": "r²SCAN", "program": "dft", "energy_above_hull_meV_per_atom": 41, "magnetic_order": "none"}, "notes_on_the_results": {"notes": ["The plasma frequency is 5.40 eV in the ab plane and 4.82 along c, with a root mean square of 5.21. On their own k-mesh, these sums have 0.36 states per eV and atom at the Fermi level.", "The resistivity times λ is 11.8 × 10⁻¹⁶ Ω m² in the ab plane and 16.0 along c, with a harmonic mean of 13.0.", "The remaining notes are on the crystal's structure and ground state.", "Another structure of this formula, one from the Materials Project in space group Fm-3m, lies 20 meV per atom below the crystal."]}, "run_times": {"this_property": ["r²SCAN single point with band energies, 3 runs (4 atoms, 810 k-points): from 10 s (bands at 126 k-points) to 13 s (bands at 324 k-points) on 4 vCPUs (Intel Xeon), summing to 35 s.", "BoltzTraP2, band interpolation and Boltzmann transport, 2 runs (4 atoms, 6 bands): 11 s (126 irreducible k-points) and 11 s (324 irreducible k-points) on 4 vCPUs (AMD EPYC).", "Together these used 3.8 vCPU-minutes."]}}